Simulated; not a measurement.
{"formula": "MgSiO3", "space_group": "P2_1/c", "property": "point defect", "of": {"defect": "Li on Mg's site", "site": ["Mg", "4e", 0.2441, 0.0127, 0.4573]}, "method": {"name": "HSE06 supercell at one k-point, with the atoms relaxed from where r²SCAN left them after a search in PBEsol, and corrected for its size, with r²SCAN's changes of energy in a larger supercell of 160 atoms", "program": "VASP 6.6.1, with our DFT code for the band gap and the permittivities, and pydefect 0.10.1 for the correction", "known_error": "Only two deep acceptors' levels were checked, which were 0.06 and 0.13 eV deeper than measured; it binds localised holes less deeply than our study in r²SCAN, by up to 2 eV in the widest gaps; those tests had no larger supercell and no relaxation in the hybrid."}, "notes": ["Each charge's spin was chosen at a k-point that splits degenerate levels, and in PBEsol unless another came close there, so a higher one may be the true one. Only the nearest neighbours are listed, so longer bonds may be left out. An element's sites are numbered in the order in which the structure lists them.", "The remaining notes are on the crystal's structure and ground state.", "The gap in r²SCAN is typically 20 to 30% too narrow, by our tests."], "caution": "Some of these results are doubtful; see the notes after them.", "structure": {"cell": {"a": 9.375, "b": 8.81, "c": 5.166, "beta": 103.28}, "sites": [["Mg", "4e", 0.2441, 0.0127, 0.4573], ["Mg", "4e", 0.2489, 0.6536, 0.4652], ["Si", "4e", 0.0536, 0.1629, 0.825], ["Si", "4e", 0.4567, 0.159, 0.2527], ["O", "4e", 0.1057, 0.193, 0.1543], ["O", "4e", 0.1239, 0.6604, 0.7474], ["O", "4e", 0.1344, 0.0176, 0.7447], ["O", "4e", 0.3665, 0.6604, 0.1797], ["O", "4e", 0.3769, 0.5009, 0.6979], ["O", "4e", 0.3938, 0.2185, 0.5115]], "relaxed_in": "r²SCAN", "starting_structure": "a measured one from the Crystallography Open Database"}, "values": {"host_band_gap_eV": 6.73, "stable_charges": [1, 0, -1], "further_charges_may_be_stable": true, "transition_levels": [{"charges": "+1/0", "above_valence_band_eV": 0.37, "below_conduction_band_eV": 6.37}, {"charges": "0/-1", "above_valence_band_eV": 1.05, "below_conduction_band_eV": 5.69}], "capture_of_a_carrier": {"charge_before": 0, "captures": "electron", "zero_phonon_line_eV": 5.69, "relaxation_energy_eV": 1.47, "mean_phonon_energy_meV": 85, "huang_rhys_factor": 17.3, "classical_barrier_to_nonradiative_capture_eV": 3.03, "emission_peak_if_radiative_eV": 4.22, "emission_width_at_300_K_eV": 0.86}}, "ground_state": {"method": "r²SCAN", "program": "our DFT code", "energy_above_hull_meV_per_atom": 0, "magnetic_order": "none"}, "notes_on_the_results": {"notes": ["Charges from +1 to −1 were calculated, in a supercell of 80 atoms whose images lie 9.6 Å apart. There, at one mean-value k-point, away from Γ, VASP relaxed 53 defect structures with PBEsol, and then, with r²SCAN, the best at each charge that the defect held. A relaxation stops, often at its first step in the second functional, once it is predicted to gain under 4 meV more in the first or 8 meV in the second, and that gain is counted. One that runs out of steps may have up to 50 meV left. The size correction (after Kumagai and Oba) uses a static permittivity of 6.0 to 7.5 by axis. Each of two sites of Mg had its own search through the charges. The numbers here are for the site Mg1, on which the defect costs least in r²SCAN, to within 0.05 eV, at a charge of 0.", "VASP then relaxed the perfect cell and four of the defect's structures in HSE06, on the same lattice. The perfect cell's atoms moved by up to 0.01 Å, which gained 0.02 eV, and the defect's structures were given the same moves beforehand. The valence-band top is the perfect cell's highest level, moved by r²SCAN's step from its k-point to the true top. The gap of 6.73 eV is HSE06's by our DFT code on r²SCAN's structure, plus the 0.01 eV by which relaxing widened it at the cell's k-point.", "With r²SCAN, VASP also relaxed the states that are stable or nearly so in a larger supercell, of 160 atoms whose images lie 12.3 Å apart, and corrected them likewise. That changed their energies by +0.01 eV at 0 and 0.00 eV at −1. HSE06 wasn't run in that cell, and its energies at those charges are given the same changes.", "As the Fermi level rises through the gap, the defect's charge goes from +1 to 0, then −1. (+1/0) lies 0.37 eV above the valence-band top and 6.37 eV below the conduction-band bottom. (0/−1) lies 1.05 eV above the valence-band top and 5.69 eV below the conduction-band bottom.", "Counting from the valence-band top, the study from r²SCAN's energies, in HSE06's gap of 6.72 eV on r²SCAN's structure, has (0/−1) at 2.06 eV. That study's energy at a charge of 0 isn't plain r²SCAN's, whose self-interaction tends to spread a carrier. The trapped hole's energy is taken from its orbital, as calculated in the same structure without that carrier.", "At a charge of −1, it has 5 O at 2.01 to 2.47 Å, where Mg had 6 O at 1.99 to 2.40 Å (of which 1 O is now 2.61 Å away). At a charge of 0, with one unpaired electron and 78% of the atoms' spin on one O, it has 5 O at 1.91 to 2.47 Å, where Mg had 6 O at 1.99 to 2.40 Å (of which 1 O is now 2.58 Å away). At a charge of +1, with two unpaired electrons and 84% of the atoms' spin on three O, it has 5 O at 1.98 to 2.47 Å, where Mg had 6 O at 1.99 to 2.40 Å (of which 1 O is now 2.50 Å away).", "At a charge of 0 the run of a structure that isn't among the stable ones in r²SCAN didn't finish soundly, and is left out.", "The defect's own relaxation in HSE06 gained 0.21 eV at +1, 0.02 eV at 0 and 0.01 eV at −1. With self-interaction taken out, the study in r²SCAN traps a hole 2.06 eV from the valence-band top, at a charge of 0. Methods can differ by half an eV or more on such a carrier, even on one structure.", "At a charge of 0 the defect can capture an electron from the conduction-band bottom, which frees 5.69 eV. The atoms then move, by 1.9 amu^½ Å in mass-weighted distance, and give 1.47 eV to phonons, so the emission peaks at 4.22 eV. Of that relaxation, 0.41 eV is the correction for the cell's size, mostly for the ions' polarisation beyond it. The motion and its forces are only those within the cell. By the forces that set off that motion, the phonons' mean energy is 85 meV, and so the Huang–Rhys factor is 17. That makes the band 0.83 eV wide at half its height in the cold, and 0.86 eV at 300 K. The two states' parabolas cross 3.0 eV up, which is the classical barrier to capture without light. Any error in HSE06's gap passes into these energies. Stiff modes rule the phonons' mean energy, so the Huang–Rhys factor is a lower bound. In our one test, HSE06 put the emission of C in GaN 0.6 eV too low.", "The levels on the other site are only for information, and are from r²SCAN's energies in the first supercell, counted from HSE06's valence-band top. On Mg2 it costs 0.45 eV more in mid-gap, and has (0/−1) at 2.05 eV.", "No starting structure put a second hole into the first one's distortion, so a state with two may lie lower than any here, which would deepen its level or add one.", "HSE06 often makes so wide a gap too narrow, by a few tenths of an eV or, in the widest, by over 2 eV, so levels may lie further from one edge or both than is given, and one just inside the true gap may be missed."]}, "run_times": {"this_property": ["Our DFT code, r²SCAN single point (40 atoms, 24 k-points): 24 s on 4 vCPUs (Intel Xeon 6975P-C).", "Our DFT code, HSE06 single point with band energies (40 atoms, 16 k-points, bands at 4 k-points): 3.5 min on 16 vCPUs (AMD EPYC).", "Our DFT code, r²SCAN single point with band energies (40 atoms, 54 k-points, bands at 4 k-points): 43 s on 4 vCPUs (AMD EPYC 7R13).", "Our DFT code, r²SCAN DFPT Γ-point phonons, permittivity and Born charges with their ground state (40 atoms, 24 k-points, further k-points of its own for the field's response): 2.1 min on 16 vCPUs (AMD EPYC).", "pydefect, finite-size charge corrections, 71 runs: 1 to 4 s each on 4 vCPUs, summing to 2.6 min.", "Its runs, timed or not, include those on the perfect crystal, and the semilocal search for the defect's structures."]}}